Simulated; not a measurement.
{"material": "Cu(111) on WO₃(001) (monoclinic tungsten trioxide structure)", "family": "metal films on oxides and halides", "design": {"metal": "Cu(111)", "substrate": "WO3(001)"}, "interface": "Cu(111) on WO₃(001) (monoclinic tungsten trioxide structure)", "metal_structure": "fcc", "model": "A clean film on a clean face, at 0 K. It is strained to a common cell with at least six of its atoms to a layer, and never to a smaller one or a multiple of that, even where the two lattices match, so it usually meets the face at many different sites. The work of adhesion is the work to part them, or twice the metal's surface energy if that is less. The contact angle follows from it by the Young–Dupré equation.", "method": "r²SCAN+rVV10 with PAW at 450 eV, in the DFT code. The learned potential PET-MAD searched for the face's reconstruction and the film's placing, and DFT relaxed the lowest that it found, with the ceramic's lower half held and the film's outer layers rigid. There is no dipole correction. Each material's crystal and surface energy, and an insulator's band edges, were calculated once beforehand, and aren't among this design's timed runs.", "check_against_measurements": {"summary": "The work of adhesion was compared with published wetting, mostly read at second hand (Harding 1970, Ogino 1973, Li 1992, Gladkikh 2015, and others). Nearly all is of liquid drops, whose works were divided by 0.78, the median ratio of the liquids' measured tensions to the calculated surface energies. On 46 pairs, changes were 0.73 J/m² off, against 0.84 for predicting none, but changes of substrate alone were no better than predicting none, and Fe, Co and Ni on silica came out about 1 J/m² too low. So the least change is supported only for a change of metal. A single contact angle, fitted to all pairs, does better, at 0.60. Pairs that reacted in the laboratory were left out, though some are allowed here, such as Ti on MgO. The angle was not scored, and the height and the barrier are unchecked. Three pairs that were found later, on Y₂O₃ and BaTiO₃, were missed by 0.4 to 0.6 J/m², and leave those figures nearly as they are. Only 16 of the listed crystals were compared, so the rest are unchecked, as are films of Sb, Bi and compounds.", "properties": {"work of adhesion": {"bar": "missed, with an error in a change of 0.73 J/m² where at most 0.45 was allowed, and 73% of signs right where 80% were needed", "least_change_taken_as_resolved": "0.8 J/m²"}}, "failed": {"a work of adhesion's change between two substrates": "an error in a change of 0.68 J/m², against a bar of 0.45 and 0.60 for predicting no change"}}, "warnings": ["A barrier below about 1 eV may be no barrier at all, since r²SCAN's Fermi level stops near its own conduction edge, which lies up to 0.8 eV below HSE06's.", "There is no Hubbard U, and no spin unless the metal is a magnet, so electrons that pass to the oxide's cations are poorly described."], "work_of_adhesion_J_per_m2": 0.78, "work_to_part_J_per_m2": 0.78, "work_to_part_before_sides_relax_J_per_m2": 1.28, "work_to_part_by_PET_MAD_J_per_m2": 0.5, "given_back_as_sides_relax_J_per_m2": {"film": 0.03, "ceramic": 0.47}, "contact_angle_degrees": 125, "metal_surface_energy_J_per_m2": 1.85, "ceramic_surface_energy_mean_of_both_faces_J_per_m2": 0.64, "first_layer_above_highest_ceramic_atom_angstrom": 1.47, "first_layer_to_nearest_ceramic_atom": {"Cu–O": {"least_angstrom": 1.94, "mean_angstrom": 2.55, "film_atoms": 20, "film_atoms_near_the_least": 11, "near_means_within_angstrom": 0.35}, "Cu–W": {"least_angstrom": 3.46, "mean_angstrom": 3.76, "film_atoms": 20, "film_atoms_near_the_least": 12, "near_means_within_angstrom": 0.35}}, "in_the_top_angstrom_of_a_cell_of_the_bare_face": "2 O", "area_angstrom2": 108.2, "film_principal_strains": [0.0578, -0.0688], "angle_as_laid_between_film_shortest_in_plane_bond_and_face_shortest_repeat_degrees": 8.3, "k_mesh": [3, 3, 1], "electron_barrier_with_HSE06_edges_eV": 0.21, "ceramic_HSE06_gap_on_its_mesh_eV": 3.1, "barrier_range_over_the_middle_atoms_eV": 0.5, "barrier_definition": "The bulk's HSE06 conduction edge, lined up on the electrostatic potential at the slab's middle atoms, less the slab's r²SCAN+rVV10 Fermi level. The range is the span of those atoms' line-ups. That span is between single sites of a thin, relaxed slab, and isn't the mean's error. In 173 test designs the innermost atoms alone moved the mean by at most about 0.25 eV.", "bulk_HSE06_and_r2SCAN_edges_seconds_on_16_CPUs": 1172, "crystals": ["WO₃ is indexed in P21/c, with a = 7.277 Å, b = 7.432 Å, c = 10.402 Å, β = 132.9°, as DFT relaxed it. It started from the Crystallography Open Database's entry 2106382, which PET-MAD relaxed first."], "structure_relaxed_by_PET_MAD": {"cell_angstrom": [[7.277, 7.432, 0.0], [-7.277, 7.432, 0.0], [0.0, 0.0, 34.491]], "elements": ["O", "O", "O", "O", "O", "O", "O", "O", "O", "O", "W", "W", "W", "W", "O", "O", "O", "O", "W", "W", "W", "W", "O", "O", "O", "O", "O", "O", "O", "O", "O", "O", "O", "O", "O", "O", "O", "O", "O", "O", "O", "O", "W", "W", "W", "W", "O", "O", "O", "O", "W", "W", "W", "W", "O", "O", "O", "O", "O", "O", "O", "O", "O", "O", "O", "O", "O", "O", "O", "O", "O", "O", "O", "O", "W", "W", "W", "W", "O", "O", "O", "O", "W", "W", "W", "W", "O", "O", "O", "O", "O", "O", "O", "O", "O", "O", "O", "O", "O", "O", "O", "O", "O", "O", "O", "O", "W", "W", "W", "W", "O", "O", "O", "O", "W", "W", "W", "W", "O", "O", "O", "O", "O", "O", "O", "O", "O", "O", "Cu", "Cu", "Cu", "Cu", "Cu", "Cu", "Cu", "Cu", "Cu", "Cu", "Cu", "Cu", "Cu", "Cu", "Cu", "Cu", "Cu", "Cu", "Cu", "Cu", "Cu", "Cu", "Cu", "Cu", "Cu", "Cu", "Cu", "Cu", "Cu", "Cu", "Cu", "Cu", "Cu", "Cu", "Cu", "Cu", "Cu", "Cu", "Cu", "Cu", "Cu", "Cu", "Cu", "Cu", "Cu", "Cu", "Cu", "Cu", "Cu", "Cu", "Cu", "Cu", "Cu", "Cu", "Cu", "Cu", "Cu", "Cu", "Cu", "Cu", "Cu", "Cu", "Cu", "Cu", "Cu", "Cu", "Cu", "Cu", "Cu", "Cu", "Cu", "Cu", "Cu", "Cu", "Cu", "Cu", "Cu", "Cu", "Cu", "Cu"], "positions_angstrom": [[2.496, 3.862, 5.516], [2.496, 11.294, 5.516], [-1.732, 7.724, 5.5], [5.544, 7.724, 5.5], [-1.263, 13.036, 7.262], [-1.263, 5.604, 7.262], [-6.833, 7.631, 7.166], [0.443, 7.631, 7.166], [0.349, 3.53, 7.195], [0.349, 10.962, 7.195], [-1.361, 11.325, 7.898], [-1.361, 3.893, 7.898], [2.147, 7.356, 7.901], [-5.13, 7.356, 7.901], [-4.841, 9.203, 7.266], [2.436, 9.203, 7.266], [1.993, 5.554, 7.687], [-5.284, 5.554, 7.687], [2.249, 3.606, 7.164], [2.249, 11.038, 7.164], [-1.467, 7.596, 7.158], [5.81, 7.596, 7.158], [4.001, 7.247, 7.718], [-3.275, 7.247, 7.718], [-3.218, 11.347, 7.767], [-3.218, 3.915, 7.767], [-1.582, 9.389, 7.661], [-1.582, 1.956, 7.661], [-1.061, 11.522, 9.584], [-1.061, 4.09, 9.584], [-5.382, 7.621, 9.588], [1.895, 7.621, 9.588], [6.154, 7.292, 9.467], [-1.122, 7.292, 9.467], [1.942, 3.378, 9.484], [1.942, 10.81, 9.484], [2.492, 5.518, 11.187], [-4.784, 5.518, 11.187], [-3.168, 10.898, 11.165], [-3.168, 3.466, 11.165], [-3.206, 7.716, 11.188], [4.07, 7.716, 11.188], [2.287, 7.246, 11.736], [-4.99, 7.246, 11.736], [-1.389, 11.308, 11.767], [-1.389, 3.876, 11.767], [-1.064, 9.367, 11.24], [-1.064, 1.935, 11.24], [-1.672, 13.096, 11.728], [-1.672, 5.664, 11.728], [-1.348, 7.587, 11.164], [5.929, 7.587, 11.164], [2.243, 3.537, 11.184], [2.243, 10.969, 11.184], [0.48, 4.001, 11.773], [0.48, 11.433, 11.773], [0.415, 7.172, 11.783], [-6.862, 7.172, 11.783], [-5.231, 9.245, 11.741], [2.046, 9.245, 11.741], [2.609, 7.055, 13.41], [-4.668, 7.055, 13.41], [-1.644, 10.941, 13.427], [-1.644, 3.508, 13.427], [2.61, 3.924, 13.506], [2.61, 11.356, 13.506], [-1.642, 7.81, 13.523], [5.634, 7.81, 13.523], [-1.089, 13.009, 15.217], [-1.087, 5.577, 15.228], [-6.715, 7.648, 15.169], [0.562, 7.654, 15.161], [0.47, 3.407, 15.155], [0.471, 10.843, 15.173], [-1.316, 11.275, 15.695], [-1.31, 3.838, 15.69], [2.341, 7.261, 15.708], [-4.931, 7.253, 15.697], [-4.656, 9.182, 15.241], [2.624, 9.179, 15.226], [2.037, 5.488, 15.661], [-5.234, 5.479, 15.655], [2.326, 3.544, 15.148], [2.328, 10.974, 15.147], [-1.303, 7.584, 15.177], [5.971, 7.58, 15.176], [4.176, 7.119, 15.731], [-3.094, 7.116, 15.72], [-3.152, 11.359, 15.747], [-3.149, 3.921, 15.762], [-1.515, 9.305, 15.754], [-1.515, 1.869, 15.749], [-1.06, 11.41, 17.472], [-1.004, 3.94, 17.461], [-5.123, 7.49, 17.47], [2.122, 7.532, 17.479], [6.313, 7.187, 17.326], [-0.944, 7.202, 17.33], [2.04, 3.427, 17.327], [2.035, 10.81, 17.325], [2.571, 5.497, 19.202], [-4.64, 5.472, 19.275], [-3.113, 10.908, 19.285], [-3.08, 3.447, 19.134], [-3.022, 7.635, 19.288], [4.227, 7.644, 19.198], [2.411, 7.304, 19.519], [-4.867, 7.294, 19.518], [-1.261, 11.21, 19.526], [-1.266, 3.768, 19.507], [-0.999, 9.295, 19.176], [-0.986, 1.83, 19.241], [-1.53, 13.049, 19.624], [-1.482, 5.601, 19.533], [-1.178, 7.463, 19.01], [6.085, 7.443, 19.007], [2.309, 3.563, 19.017], [2.33, 10.99, 19.005], [0.625, 3.923, 19.733], [0.62, 11.404, 19.623], [0.517, 7.197, 19.737], [-6.755, 7.129, 19.646], [-5.114, 9.235, 19.52], [2.181, 9.267, 19.637], [2.658, 7.177, 21.347], [-4.805, 7.311, 21.346], [-1.272, 10.896, 21.34], [-1.52, 3.553, 21.32], [2.001, 24.682, 22.857], [-1.248, 22.067, 22.86], [1.216, 22.462, 22.776], [3.884, 22.81, 22.8], [-1.982, 19.845, 22.819], [0.544, 20.207, 22.911], [3.085, 20.572, 22.795], [5.661, 20.957, 22.872], [-2.757, 17.62, 22.786], [-0.122, 17.946, 22.781], [2.336, 18.353, 22.865], [4.793, 18.757, 22.834], [0.207, 26.526, 22.802], [-0.881, 15.721, 22.848], [1.648, 16.125, 22.769], [-3.087, 23.918, 22.909], [-0.544, 24.29, 22.755], [-6.377, 21.325, 22.827], [-3.698, 21.64, 22.853], [-4.559, 19.449, 22.876], [0.667, 25.162, 24.874], [-2.594, 22.548, 24.903], [-0.025, 22.936, 24.839], [2.505, 23.289, 24.872], [-3.309, 20.315, 24.875], [-0.786, 20.697, 24.904], [1.768, 21.072, 24.89], [4.309, 21.441, 24.883], [-4.025, 18.077, 24.878], [-1.49, 18.455, 24.891], [1.022, 18.837, 24.899], [3.582, 19.222, 24.863], [6.132, 19.573, 24.886], [-2.242, 16.238, 24.845], [0.338, 16.605, 24.84], [2.86, 16.978, 24.893], [-1.86, 24.78, 24.885], [-0.398, 14.372, 24.893], [-5.131, 22.179, 24.89], [-5.886, 19.957, 24.872], [-0.644, 25.64, 26.935], [-3.919, 23.038, 26.935], [-1.372, 23.41, 26.935], [1.175, 23.782, 26.935], [-4.646, 20.809, 26.935], [-2.1, 21.18, 26.935], [0.447, 21.552, 26.935], [2.994, 21.924, 26.935], [-5.374, 18.579, 26.935], [-2.827, 18.951, 26.935], [-0.28, 19.322, 26.935], [2.266, 19.694, 26.935], [4.813, 20.065, 26.935], [-3.555, 16.721, 26.935], [-1.008, 17.092, 26.935], [1.539, 17.464, 26.935], [4.086, 17.836, 26.935], [-1.736, 14.863, 26.935], [0.811, 15.234, 26.935], [0.084, 13.005, 26.935], [2.266, 24.649, 28.991], [-1.008, 22.047, 28.991], [1.539, 22.419, 28.991], [4.086, 22.791, 28.991], [-1.736, 19.818, 28.991], [0.811, 20.189, 28.991], [3.358, 20.561, 28.991], [5.905, 20.932, 28.991], [-2.463, 17.588, 28.991], [0.084, 17.96, 28.991], [2.63, 18.331, 28.991], [5.177, 18.703, 28.991], [0.447, 26.507, 28.991], [-0.644, 15.73, 28.991], [1.903, 16.102, 28.991], [-2.827, 23.906, 28.991], [-0.28, 24.277, 28.991], [-6.102, 21.304, 28.991], [-3.555, 21.676, 28.991], [-4.283, 19.446, 28.991]]}, "structure_relaxed_by_DFT": {"cell_angstrom": [[7.277, 7.432, 0.0], [-7.277, 7.432, 0.0], [0.0, 0.0, 34.491]], "elements": ["O", "O", "O", "O", "O", "O", "O", "O", "O", "O", "W", "W", "W", "W", "O", "O", "O", "O", "W", "W", "W", "W", "O", "O", "O", "O", "O", "O", "O", "O", "O", "O", "O", "O", "O", "O", "O", "O", "O", "O", "O", "O", "W", "W", "W", "W", "O", "O", "O", "O", "W", "W", "W", "W", "O", "O", "O", "O", "O", "O", "O", "O", "O", "O", "O", "O", "O", "O", "O", "O", "O", "O", "O", "O", "W", "W", "W", "W", "O", "O", "O", "O", "W", "W", "W", "W", "O", "O", "O", "O", "O", "O", "O", "O", "O", "O", "O", "O", "O", "O", "O", "O", "O", "O", "O", "O", "W", "W", "W", "W", "O", "O", "O", "O", "W", "W", "W", "W", "O", "O", "O", "O", "O", "O", "O", "O", "O", "O", "Cu", "Cu", "Cu", "Cu", "Cu", "Cu", "Cu", "Cu", "Cu", "Cu", "Cu", "Cu", "Cu", "Cu", "Cu", "Cu", "Cu", "Cu", "Cu", "Cu", "Cu", "Cu", "Cu", "Cu", "Cu", "Cu", "Cu", "Cu", "Cu", "Cu", "Cu", "Cu", "Cu", "Cu", "Cu", "Cu", "Cu", "Cu", "Cu", "Cu", "Cu", "Cu", "Cu", "Cu", "Cu", "Cu", "Cu", "Cu", "Cu", "Cu", "Cu", "Cu", "Cu", "Cu", "Cu", "Cu", "Cu", "Cu", "Cu", "Cu", "Cu", "Cu", "Cu", "Cu", "Cu", "Cu", "Cu", "Cu", "Cu", "Cu", "Cu", "Cu", "Cu", "Cu", "Cu", "Cu", "Cu", "Cu", "Cu", "Cu"], "positions_angstrom": [[2.496, 3.862, 5.516], [2.496, 11.294, 5.516], [-1.732, 7.724, 5.5], [5.544, 7.724, 5.5], [-1.263, 13.036, 7.262], [-1.263, 5.604, 7.262], [-6.833, 7.631, 7.166], [0.443, 7.631, 7.166], [0.349, 3.53, 7.195], [0.349, 10.962, 7.195], [-1.361, 11.325, 7.898], [-1.361, 3.893, 7.898], [2.147, 7.356, 7.901], [-5.13, 7.356, 7.901], [-4.841, 9.203, 7.266], [2.436, 9.203, 7.266], [1.993, 5.554, 7.687], [-5.284, 5.554, 7.687], [2.249, 3.606, 7.164], [2.249, 11.038, 7.164], [-1.467, 7.596, 7.158], [5.81, 7.596, 7.158], [4.001, 7.247, 7.718], [-3.275, 7.247, 7.718], [-3.218, 11.347, 7.767], [-3.218, 3.915, 7.767], [-1.582, 9.389, 7.661], [-1.582, 1.956, 7.661], [-1.061, 11.522, 9.584], [-1.061, 4.09, 9.584], [-5.382, 7.621, 9.588], [1.895, 7.621, 9.588], [6.154, 7.292, 9.467], [-1.122, 7.292, 9.467], [1.942, 3.378, 9.484], [1.942, 10.81, 9.484], [2.492, 5.518, 11.187], [-4.784, 5.518, 11.187], [-3.168, 10.898, 11.165], [-3.168, 3.466, 11.165], [-3.206, 7.716, 11.188], [4.07, 7.716, 11.188], [2.287, 7.246, 11.736], [-4.99, 7.246, 11.736], [-1.389, 11.308, 11.767], [-1.389, 3.876, 11.767], [-1.064, 9.367, 11.24], [-1.064, 1.935, 11.24], [-1.672, 13.096, 11.728], [-1.672, 5.664, 11.728], [-1.348, 7.587, 11.164], [5.929, 7.587, 11.164], [2.243, 3.537, 11.184], [2.243, 10.969, 11.184], [0.48, 4.001, 11.773], [0.48, 11.433, 11.773], [0.415, 7.172, 11.783], [-6.862, 7.172, 11.783], [-5.231, 9.245, 11.741], [2.046, 9.245, 11.741], [2.609, 7.055, 13.41], [-4.668, 7.055, 13.41], [-1.644, 10.941, 13.427], [-1.644, 3.508, 13.427], [2.61, 3.924, 13.506], [2.61, 11.356, 13.506], [-1.642, 7.81, 13.523], [5.634, 7.81, 13.523], [-1.082, 13.024, 15.197], [-1.079, 5.591, 15.207], [-6.723, 7.692, 15.153], [0.556, 7.695, 15.144], [0.479, 3.428, 15.145], [0.48, 10.863, 15.161], [-1.293, 11.267, 15.717], [-1.287, 3.83, 15.715], [2.316, 7.314, 15.734], [-4.956, 7.307, 15.721], [-4.647, 9.213, 15.249], [2.633, 9.21, 15.24], [2.031, 5.524, 15.656], [-5.242, 5.516, 15.644], [2.344, 3.593, 15.164], [2.347, 11.023, 15.164], [-1.317, 7.567, 15.183], [5.956, 7.564, 15.183], [4.163, 7.147, 15.743], [-3.109, 7.144, 15.727], [-3.142, 11.402, 15.75], [-3.139, 3.964, 15.765], [-1.524, 9.326, 15.745], [-1.525, 1.89, 15.74], [-1.024, 11.425, 17.47], [-0.968, 3.954, 17.462], [-5.161, 7.544, 17.476], [2.077, 7.589, 17.482], [6.335, 7.188, 17.323], [-0.939, 7.195, 17.322], [2.038, 3.463, 17.329], [2.025, 10.871, 17.327], [2.575, 5.54, 19.177], [-4.632, 5.514, 19.264], [-3.113, 10.9, 19.29], [-3.077, 3.438, 19.112], [-3.022, 7.673, 19.283], [4.227, 7.674, 19.16], [2.4, 7.393, 19.548], [-4.884, 7.386, 19.546], [-1.247, 11.157, 19.55], [-1.258, 3.719, 19.536], [-0.978, 9.292, 19.169], [-0.972, 1.824, 19.27], [-1.539, 13.039, 19.613], [-1.498, 5.596, 19.521], [-1.19, 7.418, 19.01], [6.074, 7.4, 19.01], [2.319, 3.652, 19.016], [2.343, 11.078, 19.005], [0.622, 3.951, 19.756], [0.623, 11.421, 19.658], [0.512, 7.202, 19.761], [-6.759, 7.134, 19.676], [-5.136, 9.283, 19.536], [2.175, 9.31, 19.65], [2.686, 7.2, 21.333], [-4.785, 7.348, 21.347], [-1.285, 10.89, 21.345], [-1.534, 3.576, 21.324], [2.006, 24.711, 22.828], [-1.237, 22.09, 22.839], [1.217, 22.492, 22.789], [3.905, 22.83, 22.783], [-1.968, 19.87, 22.801], [0.559, 20.23, 22.867], [3.089, 20.593, 22.776], [5.674, 20.984, 22.838], [-2.768, 17.643, 22.784], [-0.107, 17.97, 22.791], [2.348, 18.376, 22.843], [4.79, 18.79, 22.831], [0.224, 26.551, 22.786], [-0.873, 15.748, 22.829], [1.651, 16.149, 22.772], [-3.075, 23.942, 22.875], [-0.532, 24.31, 22.761], [-6.378, 21.348, 22.811], [-3.68, 21.665, 22.843], [-4.552, 19.478, 22.851], [0.674, 25.169, 24.847], [-2.585, 22.562, 24.877], [-0.028, 22.946, 24.835], [2.515, 23.299, 24.841], [-3.3, 20.322, 24.85], [-0.772, 20.702, 24.871], [1.778, 21.083, 24.858], [4.319, 21.447, 24.851], [-4.027, 18.092, 24.861], [-1.485, 18.466, 24.859], [1.03, 18.85, 24.871], [3.584, 19.232, 24.853], [6.141, 19.584, 24.852], [-2.232, 16.246, 24.828], [0.343, 16.612, 24.827], [2.869, 16.985, 24.864], [-1.855, 24.794, 24.86], [-0.391, 14.382, 24.868], [-5.121, 22.186, 24.858], [-5.876, 19.965, 24.849], [-0.645, 25.629, 26.903], [-3.92, 23.028, 26.903], [-1.373, 23.399, 26.903], [1.174, 23.771, 26.903], [-4.648, 20.798, 26.903], [-2.101, 21.169, 26.903], [0.446, 21.541, 26.903], [2.993, 21.913, 26.903], [-5.375, 18.568, 26.903], [-2.828, 18.94, 26.903], [-0.282, 19.311, 26.903], [2.265, 19.683, 26.903], [4.812, 20.054, 26.903], [-3.556, 16.71, 26.903], [-1.009, 17.082, 26.903], [1.538, 17.453, 26.903], [4.085, 17.825, 26.903], [-1.737, 14.852, 26.903], [0.81, 15.224, 26.903], [0.082, 12.994, 26.903], [2.265, 24.638, 28.959], [-1.009, 22.036, 28.959], [1.538, 22.408, 28.959], [4.085, 22.78, 28.959], [-1.737, 19.807, 28.959], [0.81, 20.178, 28.959], [3.357, 20.55, 28.959], [5.904, 20.922, 28.959], [-2.464, 17.577, 28.959], [0.082, 17.949, 28.959], [2.629, 18.32, 28.959], [5.176, 18.692, 28.959], [0.446, 26.496, 28.959], [-0.645, 15.719, 28.959], [1.902, 16.091, 28.959], [-2.828, 23.895, 28.959], [-0.282, 24.266, 28.959], [-6.103, 21.293, 28.959], [-3.556, 21.665, 28.959], [-4.284, 19.435, 28.959]]}, "run_times": ["search of a film's placings with PET-MAD (208 atoms): 223 s on 16 vCPUs (Intel Xeon).", "r²SCAN+rVV10 relaxation of a slab (208 atoms): 911 s on 60 vCPUs (Intel Xeon).", "r²SCAN+rVV10 relaxation of a slab, 4 runs (80 to 128 atoms): 115 to 1,091 s each on 16 vCPUs (AMD EPYC, Intel Xeon).", "r²SCAN+rVV10 levels of a slab (208 atoms): 189 s on 60 vCPUs (AMD EPYC)."]}